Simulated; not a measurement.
{"formula": "K4Br2ClF", "space_group": "Imma", "property": "Bader charges", "method": {"name": "r²SCAN+rVV10, with Bader's analysis of the density", "program": "our DFT code", "known_error": "In our tests on over 100 crystals, our DFT code's and VASP's mean charges of an element differed by 0.01 e in the median, and by about 0.3 e at most, in perchlorates, where our DFT code's match a calculation with all the electrons."}, "notes": ["A Bader charge is not an oxidation state: in a salt it's usually smaller, and in an alloy it also counts how the atoms share the space.", "Our own script averages the atoms' charges, and gives any maximum of the density on a bond between two like atoms of a non-metal or metalloid to those atoms.", "The remaining notes are on the crystal's structure and ground state.", "The gap of a halide in r²SCAN+rVV10 is typically 25 to 35% too narrow, by our tests."], "values": {"mean_charges_e": {"K": 0.85, "Br": -0.83, "Cl": -0.84, "F": -0.89}, "mean_basin_volumes_Å3": {"K": 21.4, "Br": 44.6, "Cl": 36.7, "F": 23.1}}, "structure": {"cell": {"a": 8.723, "b": 8.748, "c": 12.318}, "sites": [["K", "8h", 0, 0.0307, 0.7461], ["K", "8i", 0.2418, 0.25, 0.5214], ["Br", "4a", 0, 0, 0], ["Br", "4c", 0.25, 0.25, 0.25], ["Cl", "4b", 0, 0, 0.5], ["F", "4d", 0.25, 0.25, 0.75]], "relaxed_in": "r²SCAN+rVV10", "starting_structure": "a calculated one from the Alexandria database"}, "ground_state": {"method": "r²SCAN+rVV10", "program": "our DFT code", "energy_above_hull_meV_per_atom": 60, "magnetic_order": "none"}, "run_times": {"this_property": ["Our DFT code, r²SCAN+rVV10 single point with Bader charges (16 atoms, 108 k-points): 16 s on 16 vCPUs (Intel Xeon)."]}}